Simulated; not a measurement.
{"formula": "Zr3RhAl3Si2", "space_group": "P-62m", "property": "Bader charges", "method": {"name": "r²SCAN, with Bader's analysis of the density", "program": "our DFT code", "known_error": "In our tests on over 100 crystals, our DFT code's and VASP's mean charges of an element differed by 0.01 e in the median, and by about 0.3 e at most, in perchlorates, where our DFT code's match a calculation with all the electrons."}, "notes": ["A Bader charge is not an oxidation state: in a salt it's usually smaller, and in an alloy it also counts how the atoms share the space.", "Our own script averages the atoms' charges, and gives any maximum of the density on a bond between two like atoms of a non-metal or metalloid to those atoms.", "Electrons between the atoms, as in an electride, count as an atom's unless the density has a maximum there."], "structure": {"cell": {"a": 6.62, "c": 3.986}, "sites": [["Zr", "3f", 0.4251, 0, 0], ["Rh", "1a", 0, 0, 0], ["Al", "3g", 0.7599, 0, 0.5], ["Si", "2d", "1/3", "2/3", 0.5]], "relaxed_in": "r²SCAN", "starting_structure": "a calculated one from the Alexandria database"}, "values": {"mean_charges_e": {"Zr": 1.4, "Rh": -3.59, "Al": 1.46, "Si": -2.5}, "mean_basin_volumes_Å3": {"Zr": 14.8, "Rh": 29.8, "Al": 8.6, "Si": 25.7}}, "ground_state": {"method": "r²SCAN", "program": "our DFT code", "energy_above_hull_meV_per_atom": 73, "magnetic_order": "none"}, "run_times": {"this_property": ["Our DFT code, r²SCAN single point with Bader charges (9 atoms, 832 k-points): 37 s on 4 vCPUs (Intel Xeon)."]}}